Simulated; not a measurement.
{"formula": "Sr2CuPoO6", "space_group": "I4/m", "property": "magnetic ground state among collinear orders", "method": {"name": "r²SCAN", "program": "dft", "known_error": "On insulators without a U in our tests, it told rightly whether a magnet has a net moment or is an antiferromagnet in 124 of 135, missed measured ordered moments by 0.4 μB on average, and gave an order to 9 of 22 that really have none."}, "notes": ["The moments are spins alone, and a site's is that within a sphere whose radius is about 0.4 of its atom's shortest bond.", "A label such as O1 counts that element's sites, in the structure's order.", "The values with spin–orbit coupling rest on a further run, with no atom moved and the spins started along c. All the others leave it out.", "Nearly all the compounds of Po from which the hull is built are copies of like elements' compounds, so a missing competing phase is likelier than usual.", "Without spin–orbit coupling, the gap in r²SCAN of a compound of Pb, Bi or Po can be far wider than the real one, as it is in PbTe and Bi₂Te₃."], "caution": "Some of these results are doubtful; see the notes after them.", "values": {"magnetic_order": "ferromagnetic", "kind_of_order_is_decided_in_this_method": true, "net_moment_μB_per_formula_unit": 1.0, "magnetisation_T": 0.088, "site_moments_μB": {"Cu": 0.68, "O1": 0.05, "O2": 0.05}, "with_spin_orbit": {"sizes_of_spin_moments_μB": {"Cu": 0.67}, "net_spin_moment_μB_per_formula_unit": 1.0}, "without_it_on_the_same_k_points": {"sizes_of_spin_moments_μB": {"Cu": 0.68}, "net_spin_moment_μB_per_formula_unit": 1.0}, "list_of_orders": [{"order": "parallel spins", "energy_meV_per_magnetic_atom": 0}, {"order": "spins opposed in all of the Cu–Cu pairs at 5.56 Å and half at 5.81 Å", "energy_meV_per_magnetic_atom": 8.7}, {"order": "spins opposed in half of the Cu–Cu pairs at 5.56 Å and half at 5.81 Å", "energy_meV_per_magnetic_atom": 9.8}, {"order": "spins opposed in 3/4 of the Cu–Cu pairs at 5.56 Å and half at 5.81 Å", "energy_meV_per_magnetic_atom": 10.3}]}, "structure": {"cell": {"a": 5.56, "c": 8.564}, "sites": [["Sr", "4d", 0, 0.5, 0.25], ["Cu", "2a", 0, 0, 0], ["Po", "2b", 0, 0, 0.5], ["O", "4e", 0, 0, 0.2614], ["O", "8h", 0.1861, 0.3, 0]], "relaxed_in": "r²SCAN", "starting_structure": "a guess, made by putting other elements into another crystal's structure, with its cell estimated from like compounds, by learned potentials and a fit to DFT's volumes"}, "ground_state": {"method": "r²SCAN", "program": "dft", "energy_above_hull_meV_per_atom": 36}, "notes_on_the_results": {"notes": ["By their coarse meshes of k-points, the list's energies can be several meV off.", "This is the lowest state found from six collinear starts. The list's distances and energies, per Cu, are from rougher runs with fewer k-points, on the structure relaxed from parallel spins. With the two compared states relaxed and with the full k-points, the best other state lies 4.2 meV per Cu higher. The gap depends on the magnetic order: on the k-points of the final runs in r²SCAN, an order with opposed spins at +4.2 meV per Cu has a gap of about 0.4 eV, where the given order has none. The list leaves out further states, from +42 up.", "The Cu ions lie on a symmetry axis and, by a rough count from the net moment, may have their d level partly filled, and no run started from a Jahn–Teller distortion that alternates from ion to ion. So r²SCAN could have missed a gap that needs such a distortion, or an order of the orbitals or charges."]}}